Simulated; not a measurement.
{"formula": "RbBaFeH6", "space_group": "F-43m", "property": "magnetic ground state among collinear orders", "method": {"name": "r²SCAN", "program": "dft", "known_error": "On insulators without a U in our tests, it told rightly whether a magnet has a net moment or is an antiferromagnet in 124 of 135, missed measured ordered moments by 0.4 μB on average, and gave an order to 9 of 22 that really have none. Its competing phases and elements may have used any of our builds. Put on one zero, their energies agreed within 0.13 meV per atom in nine of ten, but about one magnetic run in fifty ended in another state."}, "notes": ["The moments are spins alone, and a site's is that within a sphere whose radius is about 0.4 of its atom's shortest bond.", "r²SCAN puts the magnetic metals Cr, Fe and Co too low in energy beside many of their compounds, so this crystal's energy above the hull may be too high."], "caution": "Some of these results are doubtful; see the notes after them.", "values": {"magnetic_order": "ferromagnetic", "kind_of_order_is_decided_in_this_method": false, "net_moment_μB_per_formula_unit": 1.0, "magnetisation_T": 0.09, "site_moments_μB": {"Fe": 0.86}, "list_of_orders_from_another_structure_or_filling": [{"order": "spins opposed in half of the Fe–Fe pairs at 5.67 Å", "energy_meV_per_magnetic_atom": -94}, {"order": "spins opposed in 2/3 of the Fe–Fe pairs at 5.67 Å", "energy_meV_per_magnetic_atom": -75}, {"order": "parallel spins", "energy_meV_per_magnetic_atom": 0}, {"order": "no moments", "energy_meV_per_magnetic_atom": 400}]}, "structure": {"cell": {"a": 8.03}, "sites": [["Rb", "4a", 0, 0, 0], ["Ba", "4b", 0.5, 0.5, 0.5], ["Fe", "4c", 0.25, 0.25, 0.25], ["H", "24g", 0.0503, 0.25, 0.25]], "relaxed_in": "r²SCAN", "starting_structure": "a calculated one, made by putting other elements into a structure from the Materials Project or the Crystallography Open Database and relaxing it with the learned potential PET-OMat"}, "ground_state": {"method": "r²SCAN", "program": "dft", "energy_above_hull_meV_per_atom": 2}, "notes_on_the_results": {"notes": ["By their coarse meshes of k-points, the list's energies can be several meV off.", "The magnetic order is undecided, since the lowest states are too close to rank with confidence. One of them has opposed spins and no net moment, and the values are for another.", "This is the lowest state found from seven collinear starts. The list's distances and energies, per Fe, are from rougher runs with fewer k-points, on the structure to which parallel spins first relaxed. With the two compared states relaxed and with the full k-points, the best other state lies within 0.1 meV per Fe of it. The gap depends on the order: in r²SCAN and on the same k-points, another state, with opposed spins and no net moment, has a gap that is 0.09 eV wider.", "Parallel spins end 417 meV per Fe lower from a later start than from their first one, which may come from another structure, other moments or another filling of the orbitals.", "A distortion to a lower symmetry strains the crystal by up to 0.3% and shifts atoms by up to 0.05 Å, which is averaged out in the structure that is given.", "The list is from before parallel spins gained 417 meV per Fe, so its differences hold much of that gain, and aren't couplings of the spins.", "Without a U, the gap in r²SCAN of a compound with moments on an open d shell can be several times too narrow."]}}